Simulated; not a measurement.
{"formula": "Mg2V3O8", "space_group": "P6_3mc", "property": "magnetic ground state among collinear orders", "method": {"name": "r²SCAN+U (U = 1 eV on V)", "program": "dft", "known_error": "On oxides and halides with a U in our tests, it told rightly whether a magnet has a net moment or is an antiferromagnet in 158 of 184, missed measured ordered moments by 0.3 μB on average, and gave an order to 10 of 11 that really have none. Its competing phases and elements may have used one too. Put on one zero, their energies agreed within 0.13 meV per atom in nine of ten, but about one magnetic run in fifty ended in another state."}, "notes": ["The moments are spins alone, and a site's is that within a sphere whose radius is about 0.4 of its atom's shortest bond.", "A label such as O3 counts that element's sites, in the structure's order.", "A U can give moments to a compound with one d electron that really has none, as it does the metal SrVO₃, and VO₂, whose ions really pair."], "caution": "Some of these results are doubtful; see the notes after them.", "values": {"magnetic_order": "ferromagnetic", "kind_of_order_is_decided_in_this_method": false, "net_moment_μB_per_formula_unit": 3.0, "magnetisation_T": 0.26, "site_moments_μB": {"V": 0.81, "O3": -0.04}, "list_of_orders": [{"order": "parallel spins", "energy_meV_per_magnetic_atom": 0}, {"order": "spins opposed in none of the V–V pairs at 2.82 Å, none at 2.99 Å and half at 4.96 Å", "energy_meV_per_magnetic_atom": 0.3}, {"order": "spins opposed in none of the V–V pairs at 2.82 Å, none at 2.99 Å and all at 4.96 Å", "energy_meV_per_magnetic_atom": 0.7}, {"order": "spins opposed in none of the V–V pairs at 2.82 Å, 2/3 at 2.99 Å and none at 4.96 Å", "energy_meV_per_magnetic_atom": 5.9}]}, "structure": {"cell": {"a": 5.808, "c": 9.378}, "sites": [["Mg", "2b", "1/3", "2/3", 0], ["Mg", "2b", "1/3", "2/3", 0.4034], ["V", "6c", 0.1617, 0.8383, 0.6792], ["O", "2a", 0, 0, 0.067], ["O", "2b", "1/3", "2/3", 0.7903], ["O", "6c", 0.1641, 0.8359, 0.2765], ["O", "6c", 0.4823, 0.5177, 0.5597]], "relaxed_in": "r²SCAN+U (U = 1 eV on V)", "starting_structure": "a calculated one from the Materials Project"}, "ground_state": {"method": "r²SCAN+U", "program": "dft", "energy_above_hull_meV_per_atom": 53}, "notes_on_the_results": {"notes": ["By their coarse meshes of k-points, the list's energies can be several meV off.", "Another structure of this formula, one from the Materials Project in space group P31c, lies 10 meV per atom below the crystal.", "The magnetic order is undecided, since the lowest states are too close to rank with confidence. One of them has opposed spins and no net moment, and the values are for another.", "This is the lowest state found from 15 collinear starts. The list's distances and energies, per V, are from rougher runs with fewer k-points, on the structure relaxed from parallel spins. With the full k-points, and relaxed only where that promised a gain, the best other state lies 0.3 meV per V higher. The list leaves out further states, from +6.2 up.", "The electrons with a U may settle in several states, and this is the lowest that a search found in this cell."]}}